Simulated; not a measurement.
{"series": "an adatom's exchange into the top layer, as the face changes (dopant: Ga; its sublattice: cation sites; crystal: InN; cover: none)", "what_changes": "the face", "about": "These values are gathered from the members' own records, and the series may have further members that aren't given here. A pair of members is compared in the methods that have both. The methods disagree on it if two put it in opposite orders, each by more than any stated margin, and it's otherwise too close to tell if one is within that margin. Signs are counted likewise. A percentage is null where the mean size is within the margin. Agreement between methods doesn't show that they're right.", "quantities": [{"quantity": "the barrier from the lowest earlier minimum on the surface to the saddle, in eV", "methods_and_checks": ["Plane-wave PAW DFT on slabs in the DFT code, with no zero-point terms. A learned potential proposed the structures, r²SCAN+rVV10 converged them, and any other method is a single point on those. This sort of step hasn't been checked against measurements. Where 17 of our saddles' energies from the gas were set against experiments, mostly for small molecules on silicon and metals, r²SCAN+rVV10 was off by 0.38 eV on average (70% of their mean size), and too low in 16. On the same structures the error was 0.30 eV (55%) in rev-vdW-DF2, 0.28 eV (51%) in RPBE. RPBE has no dispersion term, so can put a state that dispersion binds, as it does a large adsorbed molecule, far too high. The methods' agreement is therefore also counted without it."], "members": [{"member": "(10-10)", "note": "Its own record lists a doubt. The program warned of one of its states in HSE06-D3(BJ).", "r²SCAN+rVV10": 1.03, "HSE06-D3(BJ)": 1.12, "rev-vdW-DF2": 1.19, "RPBE": 1.16}, {"member": "(11-20)", "note": "The program warned of one of its states in HSE06-D3(BJ).", "r²SCAN+rVV10": 1.17, "HSE06-D3(BJ)": 1.3, "rev-vdW-DF2": 1.06, "RPBE": 1.11}], "agreement": {"margin": 0.03, "all methods but RPBE": {"on_each_member's_sign": {"agree": 2, "disagree": 0}, "on_each_pair's_order": {"agree": 0, "disagree": 1}}, "all methods": {"on_each_member's_sign": {"agree": 2, "disagree": 0}, "on_each_pair's_order": {"agree": 0, "disagree": 1}}, "HSE06-D3(BJ) against r²SCAN+rVV10": {"on_each_member's_sign": {"agree": 2, "disagree": 0}, "on_each_pair's_order": {"agree": 1, "disagree": 0}, "mean_difference": 0.11, "mean_absolute_difference_as_percent_of_the_mean_size": 10.0, "mean_absolute_difference_in_changes_between_members_as_percent_of_their_mean_size": 28.6}, "rev-vdW-DF2 against r²SCAN+rVV10": {"on_each_member's_sign": {"agree": 2, "disagree": 0}, "on_each_pair's_order": {"agree": 0, "disagree": 1}, "mean_difference": 0.025, "mean_absolute_difference_as_percent_of_the_mean_size": 12.3, "mean_absolute_difference_in_changes_between_members_as_percent_of_their_mean_size": 192.9}, "RPBE against r²SCAN+rVV10": {"on_each_member's_sign": {"agree": 2, "disagree": 0}, "on_each_pair's_order": {"agree": 0, "disagree": 1}, "mean_difference": 0.035, "mean_absolute_difference_as_percent_of_the_mean_size": 8.6, "mean_absolute_difference_in_changes_between_members_as_percent_of_their_mean_size": 135.7}}}, {"quantity": "the largest rise on the whole way from the reactants to the products, any desorption included, in eV", "methods_and_checks": ["Plane-wave PAW DFT on slabs in the DFT code, with no zero-point terms. A learned potential proposed the structures, r²SCAN+rVV10 converged them, and any other method is a single point on those. This sort of step hasn't been checked against measurements. Where 17 of our saddles' energies from the gas were set against experiments, mostly for small molecules on silicon and metals, r²SCAN+rVV10 was off by 0.38 eV on average (70% of their mean size), and too low in 16. On the same structures the error was 0.30 eV (55%) in rev-vdW-DF2, 0.28 eV (51%) in RPBE. RPBE has no dispersion term, so can put a state that dispersion binds, as it does a large adsorbed molecule, far too high. The methods' agreement is therefore also counted without it."], "members": [{"member": "(10-10)", "note": "Its own record lists a doubt. The program warned of one of its states in HSE06-D3(BJ).", "r²SCAN+rVV10": 1.03, "HSE06-D3(BJ)": 1.12, "rev-vdW-DF2": 1.19, "RPBE": 1.16}, {"member": "(11-20)", "note": "The program warned of one of its states in HSE06-D3(BJ).", "r²SCAN+rVV10": 1.17, "HSE06-D3(BJ)": 1.3, "rev-vdW-DF2": 1.06, "RPBE": 1.11}], "agreement": {"margin": 0.03, "all methods but RPBE": {"on_each_member's_sign": {"agree": 2, "disagree": 0}, "on_each_pair's_order": {"agree": 0, "disagree": 1}}, "all methods": {"on_each_member's_sign": {"agree": 2, "disagree": 0}, "on_each_pair's_order": {"agree": 0, "disagree": 1}}, "HSE06-D3(BJ) against r²SCAN+rVV10": {"on_each_member's_sign": {"agree": 2, "disagree": 0}, "on_each_pair's_order": {"agree": 1, "disagree": 0}, "mean_difference": 0.11, "mean_absolute_difference_as_percent_of_the_mean_size": 10.0, "mean_absolute_difference_in_changes_between_members_as_percent_of_their_mean_size": 28.6}, "rev-vdW-DF2 against r²SCAN+rVV10": {"on_each_member's_sign": {"agree": 2, "disagree": 0}, "on_each_pair's_order": {"agree": 0, "disagree": 1}, "mean_difference": 0.025, "mean_absolute_difference_as_percent_of_the_mean_size": 12.3, "mean_absolute_difference_in_changes_between_members_as_percent_of_their_mean_size": 192.9}, "RPBE against r²SCAN+rVV10": {"on_each_member's_sign": {"agree": 2, "disagree": 0}, "on_each_pair's_order": {"agree": 0, "disagree": 1}, "mean_difference": 0.035, "mean_absolute_difference_as_percent_of_the_mean_size": 8.6, "mean_absolute_difference_in_changes_between_members_as_percent_of_their_mean_size": 135.7}}}, {"quantity": "the reaction energy, in eV", "methods_and_checks": ["Plane-wave PAW DFT on slabs in the DFT code, with no zero-point terms. A learned potential proposed the structures, r²SCAN+rVV10 converged them, and any other method is a single point on those. This sort of step hasn't been checked against measurements. Where 17 of our saddles' energies from the gas were set against experiments, mostly for small molecules on silicon and metals, r²SCAN+rVV10 was off by 0.38 eV on average (70% of their mean size), and too low in 16. On the same structures the error was 0.30 eV (55%) in rev-vdW-DF2, 0.28 eV (51%) in RPBE. RPBE has no dispersion term, so can put a state that dispersion binds, as it does a large adsorbed molecule, far too high. The methods' agreement is therefore also counted without it."], "members": [{"member": "(10-10)", "note": "Its own record lists a doubt. The program warned of one of its states in HSE06-D3(BJ).", "r²SCAN+rVV10": -1.19, "HSE06-D3(BJ)": -1.18, "rev-vdW-DF2": -1.18, "RPBE": -1.27}, {"member": "(11-20)", "r²SCAN+rVV10": -1.27, "HSE06-D3(BJ)": -1.31, "rev-vdW-DF2": -1.18, "RPBE": -1.18}], "agreement": {"margin": 0.03, "all methods but RPBE": {"on_each_member's_sign": {"agree": 2, "disagree": 0}, "on_each_pair's_order": {"agree": 0, "disagree": 0, "too_close_to_tell": 1}}, "all methods": {"on_each_member's_sign": {"agree": 2, "disagree": 0}, "on_each_pair's_order": {"agree": 0, "disagree": 1}}, "HSE06-D3(BJ) against r²SCAN+rVV10": {"on_each_member's_sign": {"agree": 2, "disagree": 0}, "on_each_pair's_order": {"agree": 1, "disagree": 0}, "mean_difference": -0.015, "mean_absolute_difference_as_percent_of_the_mean_size": 2.0, "mean_absolute_difference_in_changes_between_members_as_percent_of_their_mean_size": 62.5}, "rev-vdW-DF2 against r²SCAN+rVV10": {"on_each_member's_sign": {"agree": 2, "disagree": 0}, "on_each_pair's_order": {"agree": 0, "disagree": 0, "too_close_to_tell": 1}, "mean_difference": 0.05, "mean_absolute_difference_as_percent_of_the_mean_size": 4.1, "mean_absolute_difference_in_changes_between_members_as_percent_of_their_mean_size": 100.0}, "RPBE against r²SCAN+rVV10": {"on_each_member's_sign": {"agree": 2, "disagree": 0}, "on_each_pair's_order": {"agree": 0, "disagree": 1}, "mean_difference": 0.005, "mean_absolute_difference_as_percent_of_the_mean_size": 6.9, "mean_absolute_difference_in_changes_between_members_as_percent_of_their_mean_size": 212.5}}}]}